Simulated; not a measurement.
{"formula": "Cs3Na(CO3)2", "space_group": "P-3m1", "property": "relaxed structure and formation energy", "method": {"name": "r²SCAN", "program": "dft", "known_error": "On oxides and halides in our tests, it missed measured formation enthalpies by 0.07 eV per atom and volumes by 1% on average. Its competing phases and elements may have used any of our builds. Put on one zero, their energies agreed within 0.13 meV per atom in nine of ten, but about one magnetic run in fifty ended in another state."}, "notes": ["The hull is built from a list of measured and predicted phases of these elements, in the same method. Most of those were relaxed by a learned potential and then loosely by DFT, which in a few left the potential's cell as it was.", "A label such as Cs1 counts that element's sites, in the structure's order.", "The formation energy is relative to bcc Cs, bcc Na, graphite and O₂ molecules.", "Our list of phases has no other structure of this formula, so none was compared.", "The gap in r²SCAN is typically 20 to 30% too narrow, by our tests."], "values": {"formation_energy_eV_per_atom": -1.84, "energy_above_hull_meV_per_atom": 40, "cohesive_energy_eV_per_atom": 4.79, "band_gap_eV": 4.03, "gap_is_direct": true, "least_direct_gap_eV": 4.03, "density_g_per_cm3": 4.05, "volume_Å3_per_atom": 18.52, "magnetic_order": "none", "dimensions_of_bonding": 3, "is_polar": false, "nearest_neighbours_Å": {"C–O": 1.3, "Na–O": 2.62, "Cs–O": 3.02}, "neighbours": {"Cs1": "6 O at 3.02 Å [CsO₆ octahedron, angles 77 to 103°]", "Cs2": "9 O (6 at 3.04 and 3 at 3.38 Å), 5 C (1 at 3.12, 3 at 3.47 and 1 at 4.00 Å), 3 Na at 3.84 Å and 3 Cs at 3.95 Å", "Na": "6 O at 2.62 Å [NaO₆ octahedron]", "C": "3 O at 1.30 Å and 8 Cs (4 at 3.12 to 3.47 and 4 at 4.00 to 4.05 Å)", "O": "1 C at 1.30 Å, 1 Na at 2.62 Å and 4 Cs (1 at 3.02, 2 at 3.04 and 1 at 3.38 Å)"}, "shortest_distances_of_other_pairs_Å": {"Cs–Na": 3.56}, "lowest_mixture_of_other_formulas": [{"formula": "Cs2CO3", "space_group": "P2_1/c", "share_of_atoms": 0.75, "formation_energy_eV_per_atom": -1.882, "structure_is_from": "the Materials Project"}, {"formula": "Na2CO3", "space_group": "C2/m", "share_of_atoms": 0.25, "formation_energy_eV_per_atom": -1.875, "structure_is_from": "the Materials Project"}], "energy_above_that_mixture_meV_per_atom": 40}, "structure": {"cell": {"a": 6.001, "c": 7.125}, "sites": [["Cs", "1a", 0, 0, 0], ["Cs", "2d", "1/3", "2/3", 0.2674], ["Na", "1b", 0, 0, 0.5], ["C", "2d", "1/3", "2/3", 0.7059], ["O", "6i", 0.2087, 0.7913, 0.705]], "relaxed_in": "r²SCAN", "before_relaxation": {"source": "a calculated one from the Alexandria database", "space_group": "P-3m1", "cell": {"a": 6.066, "c": 7.432}, "sites": [["Cs", "1a", 0, 0, 0], ["Cs", "2d", "1/3", "2/3", 0.2849], ["Na", "1b", 0, 0, 0.5], ["C", "2d", "1/3", "2/3", 0.7096], ["O", "6i", 0.2087, 0.7913, 0.7086]]}}, "notes_on_the_results": {"notes": ["DFT reaches this structure both by itself and after a learned potential has taken the relaxation's first steps. No distortion of lower symmetry was looked for, except any that an order of spins or orbitals brings, so the crystal may be unstable against one.", "Through its 6 O, Na shares corners with 6 C. Through its 3 O, C shares corners with 3 Na. That count leaves out Cs.", "No moments survive from a start with parallel spins.", "The band gap is direct, at Γ."]}, "run_times": {"relaxation_and_ground_state": ["The learned potential PET-MAD, first guess at the structure, which DFT may not use (12 atoms): 15 s on 4 vCPUs (AMD EPYC).", "r²SCAN single point, 3 runs (12 atoms): from 9 s (36 k-points, spin-polarised) to 17 s (180 k-points) on 4 vCPUs (Intel Xeon), summing to 40 s.", "r²SCAN relaxation, 2 runs (12 atoms): 16 s (36 k-points, 6 steps) and 17 s (4×4×4 k-mesh, 7 steps) on 4 vCPUs (Intel Xeon).", "r²SCAN single point with band energies, 2 runs (12 atoms, 4×4×4 k-mesh): 4 s (bands at 7 k-points) and 16 s (bands at 38 k-points) on 4 vCPUs (Intel Xeon).", "Together these used 7.2 vCPU-minutes."]}}